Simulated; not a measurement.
{"formula": "Sc3RhS6", "space_group": "R-3", "property": "refractive index and optical absorption", "method": {"name": "r²SCAN by independent particles, moved to HSE06's gap, without excitons, local fields, phonons or spin–orbit coupling", "program": "dft", "known_error": "In our tests on 54 crystals with direct gaps over 1.2 eV, it missed the refractive index measured below the gap by 3% on average, while Abbe numbers were about a quarter too high, and absorption near the edge was often only half the measured."}, "notes": ["The onsets share the error of HSE06's gap. In our tests on 13 compounds of Ru, Rh or Os without moments, to which it gave under 2.3 eV, HSE06's gap was always wider than the measured one, by 0.35 eV on average."], "values": {"refractive_index_at_long_wavelengths": 3.17, "electronic_permittivity": 10.0, "refractive_index_at_589_nm": 3.48, "refractive_index_at_589_nm_by_polarisation": {"across c": 3.01, "along c": 4.26}, "birefringence_at_long_wavelengths": 0.156, "birefringence_at_589_nm": 1.245, "abbe_number": null, "onset_of_direct_absorption_at_1_per_μm_eV": 1.67, "onset_above_band_gap_eV": 0.25, "onset_of_direct_absorption_at_10_per_μm_eV": 1.74, "direct_absorption_at_589_nm_per_μm": 41, "efficiency_of_an_ideal_solar_cell_0.5_μm_thick_by_direct_absorption_percent": 23.8}, "structure": {"cell": {"a": 6.384, "c": 16.825}, "sites": [["Sc", "3a", 0, 0, 0], ["Sc", "6c", 0, 0, 0.3183], ["Rh", "3b", 0, 0, 0.5], ["S", "18f", 0.0146, 0.3164, 0.582]], "relaxed_in": "r²SCAN", "starting_structure": "a calculated one from the Alexandria database"}, "ground_state": {"method": "r²SCAN", "program": "dft", "energy_above_hull_meV_per_atom": 94, "magnetic_order": "none"}, "notes_on_the_results": {"notes": ["Every transition is moved up by 0.58 eV, which makes the least direct gap 1.67 eV, as in HSE06. The band gap in HSE06 is 1.42 eV, and without phonons nothing is absorbed between the two.", "The transition across r²SCAN's least direct gap, at Γ, is allowed: its Kane energy 2|p|²/m is 1.94 eV, as a mean over polarisations (2.9 across c and 0.00 along c). That is summed over the 2 transitions within about 0.03 eV of the lowest.", "The polarisations' onsets lie close together: their spread, from where one reaches 1 per μm to where all do, is 0.04 eV.", "Up to 9 eV, the mean ε₂, smoothed by 0.1 eV, has peaks of 12 at 2.1 eV, 8.4 at 3.6 eV and 10 at 5.1 eV.", "Light of 589 nm lies above the direct gap, so the index there is the real part of a complex one, which we haven't tested and which can change fast with the wavelength. The mean index doesn't rise from 656 nm to 486, where it is 4.12 and 3.13, so it has no Abbe number.", "Sunlight (AM1.5G) offers 32.0 mA/cm² above the band gap of 1.42 eV, of which a film 500 nm thick on a mirror, with no reflection at its front, absorbs 23.2 by direct transitions. With only the radiative loss of a perfect absorber with that gap, a film's efficiency would be 23.8%.", "The remaining notes are on the crystal's structure and ground state.", "At its size, the gap in r²SCAN is typically 20 to 40% too narrow, by our tests, and can be under half the real one."]}, "run_times": {"this_property": ["HSE06 single point with band energies (10 atoms, 98 k-points, bands at 4 k-points): 24 s on 16 vCPUs (AMD EPYC).", "r²SCAN single point with independent-particle optics (10 atoms, 196 k-points, 102 bands, k·p interpolation between the k-points): 47 s on 4 vCPUs (AMD EPYC).", "r²SCAN single point with independent-particle optics (10 atoms, 196 k-points, 1 k-point for the optics, 35 empty bands): 16 s on 4 vCPUs (AMD EPYC).", "Together these used 11 vCPU-minutes."]}}